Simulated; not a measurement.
{"formula": "RhIr2Pt", "space_group": "R3m", "property": "plasma frequency and Fermi velocity", "method": {"name": "r²SCAN", "program": "The DFT code and BoltzTraP2 26.3.1", "known_error": "In our tests on 28 metals, its plasma frequencies missed the measured ones by 13% in the median and were mostly too high, most of all in the magnets Fe and FeSn, at 1.7 and 2.6 times the measured."}, "notes": ["BoltzTraP2 interpolated the bands from 1064 irreducible k-points. The sums over the Fermi surface are at 300 K, without spin–orbit coupling. The plasma frequency is Drude's, unscreened. All electrons are taken to have one mean free path λ, which isn't calculated. Correlations that make electrons heavier are left out."], "values": {"plasma_frequency_eV": 8.03, "rms_fermi_velocity_1e5_m_per_s": 5.57, "resistivity_times_mean_free_path_1e-16_ohm_m2": 4.69, "lowest_plasma_frequency_eV": 7.02, "highest_plasma_frequency_eV": 8.49, "resistivity_times_mean_free_path_along_best_axis_1e-16_ohm_m2": 4.17, "resistivity_times_mean_free_path_along_worst_axis_1e-16_ohm_m2": 6.24}, "structure": {"cell": {"a": 2.727, "c": 26.754}, "sites": [["Rh", "3a", 0, 0, 0], ["Ir", "3a", 0, 0, 0.2522], ["Ir", "3a", 0, 0, 0.5044], ["Pt", "3a", 0, 0, 0.7519]], "relaxed_in": "r²SCAN", "starting_structure": "a calculated one from the Alexandria database"}, "ground_state": {"method": "r²SCAN", "program": "dft", "energy_above_hull_meV_per_atom": 29, "magnetic_order": "none"}, "notes_on_the_results": {"notes": ["The plasma frequency is 8.49 eV in the ab plane and 7.02 along c, with a root mean square of 8.03. On their own k-mesh, these sums have 1.14 states per eV and atom at the Fermi level.", "The resistivity times λ is 4.17 × 10⁻¹⁶ Ω m² in the ab plane and 6.24 along c, with a harmonic mean of 4.69."]}, "run_times": {"this_property": ["r²SCAN single point with band energies, 4 runs (4 atoms, 784 k-points): from 18 s (bands at 320 k-points) to 30 s (bands at 338 k-points) on 4 vCPUs, summing to 98 s.", "r²SCAN single point with band energies (4 atoms, 784 k-points, bands at 1,064 k-points): 15 s on 16 vCPUs (Intel Xeon).", "BoltzTraP2, band interpolation and Boltzmann transport, 3 runs (4 atoms, 11 bands): from 18 s (160 irreducible k-points) to 20 s (1,064 irreducible k-points) on 4 vCPUs (AMD EPYC), summing to 56 s.", "Together these used 14 vCPU-minutes."]}}